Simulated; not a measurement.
{"formula": "Tl3UNp3S8", "space_group": "R-3m", "property": "Bader charges", "method": {"name": "r²SCAN+rVV10, with Bader's analysis of the density", "program": "our DFT code", "known_error": "In our tests on over 100 crystals, our DFT code's and VASP's mean charges of an element differed by 0.01 e in the median, and by about 0.3 e at most, in perchlorates, where our DFT code's match a calculation with all the electrons."}, "notes": ["A Bader charge is not an oxidation state: in a salt it's usually smaller, and in an alloy it also counts how the atoms share the space.", "Our own script averages the atoms' charges, and gives any maximum of the density on a bond between two like atoms of a non-metal or metalloid to those atoms.", "Electrons between the atoms, as in an electride, count as an atom's unless the density has a maximum there.", "The values leave out spin–orbit coupling.", "The remaining notes are on the crystal's structure and ground state.", "A partly filled 5f shell has several states in r²SCAN, and a calculation can end in one that is up to 0.1 eV per atom above the lowest, with another gap and another ranking of the magnetic orders.", "The ground state's moments on uranium and neptunium are the spins alone, without the orbital moments that spin–orbit coupling brings. The real moments on uranium and neptunium, and their order, may be quite different, or they may vanish.", "r²SCAN puts the filled 5f levels of uranium and neptunium too high and the empty ones too low, which can close a gap, and then makes its magnetic order unreliable.", "r²SCAN+rVV10 can give a metal moments that are too large, or that the real one lacks, and can choose the wrong order."], "caution": "The crystal's structure or ground state is in some doubt; see the notes after the results.", "values": {"mean_charges_e": {"Tl": 0.61, "U": 2.05, "Np": 1.88, "S": -1.19}, "mean_basin_volumes_Å3": {"Tl": 31.4, "U": 19.9, "Np": 21.0, "S": 30.1}}, "structure": {"cell": {"a": 8.168, "c": 22.215}, "sites": [["Tl", "9d", 0.5, 0, 0.5], ["U", "3a", 0, 0, 0], ["Np", "9e", 0.5, 0, 0], ["S", "6c", 0, 0, 0.2659], ["S", "18h", 0.1631, 0.8369, 0.066]], "relaxed_in": "r²SCAN+rVV10", "starting_structure": "a calculated one from the Alexandria database"}, "ground_state": {"method": "r²SCAN+rVV10", "program": "our DFT code", "energy_above_hull_meV_per_atom": 51, "magnetic_order": "ferromagnetic", "kind_of_order_is_decided_in_this_method": false}, "notes_on_the_results": {"notes": ["The basins leave out 2% of the cell, where the density is under 0.001 electrons per bohr³.", "The remaining notes are on the crystal's structure and ground state.", "The magnetic order is undecided, since the runs disagree on how the lowest states rank."]}, "run_times": {"this_property": ["Our DFT code, r²SCAN+rVV10 single point with Bader charges (15 atoms, 6×6×6 k-mesh, spin-polarised): 14 min on 16 vCPUs (Intel Xeon)."]}}